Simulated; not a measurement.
{"formula": "Tl4O3", "space_group": "P2_1/m", "property": "effective masses", "method": {"name": "r²SCAN+rVV10 without spin–orbit coupling or phonons, as the bare bands' conductivity masses, averaged over each edge's carriers at 300 K", "program": "The DFT code and BoltzTraP2 26.3.1", "known_error": "In our tests against HSE06 with spin–orbit coupling, r²SCAN's mean masses were 8% off for the electrons of 12 semiconductors and 13% off for the holes of nine, which were mostly too light."}, "notes": ["A carrier's mass is the harmonic mean over directions.", "The distance to the next band is the least at one k-point, among the states within 0.1 eV of the edge.", "Spin–orbit coupling on its heavy atoms can change the masses markedly.", "Coordinates of k are in the reciprocal axes of the conventional cell."], "caution": "The crystal's structure or ground state is in some doubt; see the notes after the results.", "structure": {"cell": {"a": 7.572, "b": 3.473, "c": 10.874, "beta": 109.25}, "sites": [["Tl", "2e", 0.075, 0.25, 0.3912], ["Tl", "2e", 0.2763, 0.25, 0.8671], ["Tl", "2e", 0.5663, 0.25, 0.3668], ["Tl", "2e", 0.8044, 0.25, 0.8552], ["O", "2e", 0.1354, 0.25, 0.6111], ["O", "2e", 0.7213, 0.25, 0.5984], ["O", "2e", 0.9767, 0.25, 0.174]], "relaxed_in": "r²SCAN+rVV10", "starting_structure": "a calculated one from the Materials Project"}, "values": {"electron_mass_mₑ": 0.28, "electron_masses_by_direction_mₑ": {"at 3° from a": 0.21, "at 3° from the normal to the ab plane": 0.31, "along b": 0.39}, "electron_density_of_states_mass_mₑ": 0.45, "effective_density_of_conduction_states_at_300_K_per_cm3": 7.6e+18, "conduction_bottom_at": "near k = (0.15, 0, −0.31)", "distance_to_the_next_conduction_band_eV": 1.03, "hole_mass_mₑ": 0.78, "hole_masses_by_direction_mₑ": {"at 17° from c": 0.63, "along b": 0.84, "at 17° from the normal to the bc plane": 0.93}, "hole_density_of_states_mass_mₑ": 1.2, "effective_density_of_valence_states_at_300_K_per_cm3": 3.1e+19, "valence_top_at": "near k = (0.5, 0.17, −0.5)", "distance_to_the_next_valence_band_eV": 0.25}, "ground_state": {"method": "r²SCAN+rVV10", "program": "dft", "energy_above_hull_meV_per_atom": 0, "magnetic_order": "none"}, "notes_on_the_results": {"notes": ["The remaining notes are on the crystal's structure and ground state.", "At its size, the gap in r²SCAN+rVV10 is typically 20 to 40% too narrow, by our tests, and can be under half the real one."]}, "run_times": {"this_property": ["r²SCAN+rVV10 single point with band energies, 6 runs (14 atoms, 36 k-points): from 8 s (bands at 59 k-points) to 22 s (bands at 320 k-points) on 16 vCPUs (AMD EPYC), summing to 97 s.", "r²SCAN+rVV10 single point with band energies (14 atoms, 36 k-points, bands at 2 k-points): 18 s on 4 vCPUs (Intel Xeon).", "BoltzTraP2, band interpolation and Boltzmann transport (14 atoms, 4 bands, 705 irreducible k-points): 29 s on 4 vCPUs (AMD EPYC).", "Together these used 29 vCPU-minutes."]}}